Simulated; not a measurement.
{"formula": "TlBiPa2O8", "space_group": "I-4", "property": "Bader charges", "method": {"name": "r²SCAN, with Bader's analysis of the density", "program": "our DFT code", "known_error": "In our tests on over 100 crystals, our DFT code's and VASP's mean charges of an element differed by 0.01 e in the median, and by about 0.3 e at most, in perchlorates, where our DFT code's match a calculation with all the electrons."}, "notes": ["A Bader charge is not an oxidation state: in a salt it's usually smaller, and in an alloy it also counts how the atoms share the space.", "Our own script averages the atoms' charges, and gives any maximum of the density on a bond between two like atoms of a non-metal or metalloid to those atoms.", "The values leave out spin–orbit coupling.", "The remaining notes are on the crystal's structure and ground state.", "Few compounds of Pa have been made, so a missing competing phase is likelier than usual.", "Where empty 5f levels set the gap, that in r²SCAN can be far narrower than a hybrid functional's, and we haven't tested it against measurement."], "values": {"mean_charges_e": {"Tl": 1.68, "Bi": 2.07, "Pa": 3.0, "O": -1.22}, "mean_basin_volumes_Å3": {"Tl": 15.4, "Bi": 16.3, "Pa": 15.2, "O": 12.6}}, "structure": {"cell": {"a": 5.469, "c": 10.9}, "sites": [["Tl", "2a", 0, 0, 0], ["Bi", "2c", 0, 0.5, 0.25], ["Pa", "2b", 0, 0, 0.5], ["Pa", "2d", 0, 0.5, 0.75], ["O", "8g", 0.2057, 0.2278, 0.6406], ["O", "8g", 0.2307, 0.2481, 0.8913]], "relaxed_in": "r²SCAN", "starting_structure": "a calculated one from the Alexandria database"}, "ground_state": {"method": "r²SCAN", "program": "our DFT code", "energy_above_hull_meV_per_atom": 25, "magnetic_order": "none"}, "run_times": {"this_property": ["Our DFT code, r²SCAN single point with Bader charges (12 atoms, 245 k-points): 49 s on 4 vCPUs (Intel Xeon)."]}}